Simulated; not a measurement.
{"formula": "Y2NiGe2", "space_group": "C2/m", "property": "magnetic ordering temperature, exchange couplings and magnons", "method": {"name": "r²SCAN linear response, with a classical Monte Carlo", "program": "The DFT code and UppASD 6.0.2"}, "notes": ["The spins are turned slightly, with all the electrons free to relax, and the energy is mapped on E = −Σ J e·e over pairs of unit vectors, so a positive J favours parallel spins.", "The Curie–Weiss temperature is much rougher than an ordering temperature, and can have the wrong sign where couplings compete.", "A coupling's neighbours are the number of such pairs that an atom of its first site has, on average.", "An element's sites are numbered as they come in the structure.", "The remaining notes are on the crystal's structure and ground state.", "r²SCAN can give a metal moments that are too large, or that the real one lacks, and can choose the wrong order."], "caution": "Some of these results are doubtful; see the notes after them.", "structure": {"cell": {"a": 10.424, "b": 4.209, "c": 10.205, "beta": 118.22}, "sites": [["Y", "4i", 0.0079, 0, 0.3313], ["Y", "4i", 0.188, 0, 0.1063], ["Ni", "4i", 0.2742, 0, 0.6482], ["Ge", "4i", 0.3459, 0, 0.4366], ["Ge", "4i", 0.4884, 0, 0.1235]], "relaxed_in": "r²SCAN", "starting_structure": "a calculated one from the Open Quantum Materials Database"}, "values": {"curie_temperature_K": 143, "mean_field_temperature_K": 240, "curie_weiss_temperature_K": 240, "model_keeps_the_order": true, "magnon_bandwidth_meV": 301, "mean_spins_with_what_they_induce_μB": {"Y2": 0.61}, "chief_couplings": [{"pair": "Y2–Y2", "distance_Å": 3.47, "neighbours": 1, "J_meV": 6.7}, {"pair": "Y2–Y2", "distance_Å": 3.67, "neighbours": 2, "J_meV": 18.0}, {"pair": "Y2–Y2", "distance_Å": 4.21, "neighbours": 2, "J_meV": 5.0}, {"pair": "Y2–Y2", "distance_Å": 5.45, "neighbours": 2, "J_meV": 1.0}, {"pair": "Y2–Y2", "distance_Å": 5.62, "neighbours": 4, "J_meV": 1.8}, {"pair": "Y2–Y2", "distance_Å": 6.99, "neighbours": 2, "J_meV": -1.2}, {"pair": "Y2–Y2", "distance_Å": 7.77, "neighbours": 1, "J_meV": 1.9}, {"pair": "Y2–Y2", "distance_Å": 7.8, "neighbours": 2, "J_meV": -0.9}]}, "ground_state": {"method": "r²SCAN", "program": "dft", "energy_above_hull_meV_per_atom": 10, "magnetic_order": "ferromagnetic", "kind_of_order_is_decided_in_this_method": false}, "notes_on_the_results": {"notes": ["No d or f shell in it has a moment of over 0.25 μB, so the model takes the atoms with the largest moments for its spins. Such moments needn't act as rigid spins, so its temperatures may be far off.", "In this calculation it is a metal. The moment on Y1 (0.13 μB) counts as induced, and not as a spin. Induced moments are by Hirshfeld's partitioning.", "All of one atom's couplings add up to: Y2 +62.1 meV. The model fades them out between 12 and 24 Å, and each sum is of the faded ones, though the chief couplings are given whole.", "In the model this order is stable against every small turn, so no spiral, canting or other order lies lower.", "Moments this small change their size as they turn, which the model leaves out, so the temperatures may be wrong by a factor of two or more.", "The magnons are from linear spin-wave theory without anisotropy, and the stiffness D of ħω = Dq² is 509 meV Å², the geometric mean of three principal values that run from 330 to 880. That is an exchange stiffness A of 1.3 pJ/m. But the long waves depend too much on distant couplings for that to be given as a value. The higher magnons would be broadened by the electrons' spin flips. The model holds these small moments at a fixed size, so its magnons may be far off.", "The response is on a k-mesh of 540 points, with a smearing of 0.1 eV.", "A metal's distant couplings converge slowly. In our test on 142 metals of up to 16 atoms, by the force theorem, a k-mesh 1.5 times as fine, with the couplings faded out by 36 Å, changed the mean-field temperature by a median 1%. It changed those stiffnesses and magnon speeds that we would give as values by a median 3%, and one in ten by over 14%, and it reversed the order's stability against small turns in 9 of the metals.", "The remaining notes are on the crystal's structure and ground state.", "The magnetic order is undecided, since the lowest states are too close to rank with confidence."]}, "run_times": {"this_property": ["r²SCAN single point (10 atoms, 100 k-points, spin-polarised, light settings): 18 s on 4 vCPUs (AMD EPYC).", "r²SCAN single point with exchange couplings (10 atoms, 540 k-points, spin-polarised): 7.8 min on 16 vCPUs (Intel Xeon).", "UppASD, classical Heisenberg Monte Carlo temperature scan with the model's ground state and spin waves (2 spins and 590 couplings per cell, supercells of some thousands of spins): 6.0 min on 2 vCPUs (Intel Xeon).", "Together these used 2.3 vCPU-hours."]}}